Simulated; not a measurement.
{"formula": "Hf4Co2In4Sn", "space_group": "P2/m", "property": "electric field gradients and quadrupole couplings", "method": {"name": "r²SCAN", "program": "dft", "known_error": "In our tests on 74 crystals, none a known magnet or with a U, 83 quadrupole couplings lay typically 10% from the measured ones, but small ones can be far off, and in four salts with nearly degenerate d orbitals Fe's Mössbauer splittings were mostly 1.6 to 3 times too large."}, "notes": ["The gradients are for atoms at rest. Vzz is the tensor's principal value of largest size. A coupling is the size of eQVzz/h, for the isotope's tabulated quadrupole moment Q (Stone, IAEA, INDC(NDS)-0833, 2021). A site's number counts its element's sites in the structure's order.", "Spin–orbit coupling is left out, which can move the gradients at and beside Hf, In and Sn. In our tests it moved some heavy elements' by next to nothing, and Bi's in Bi₂Se₃ by over half.", "The gradients are those of the magnetic state, whose order, uneven filling of the orbitals or slight distortion can give a site a gradient or an asymmetry that the structure's symmetry forbids. Where it makes a site's atoms differ, the largest is given. An NQR line leaves out the hyperfine field of that order, which would split it.", "The remaining notes are on the crystal's structure and ground state.", "r²SCAN puts the magnetic metals Cr, Fe and Co too low in energy beside many of their compounds, so one that has been made can seem unstable, most of all where that element is among its competing phases.", "r²SCAN can give a metal moments that are too large, or that the real one lacks, and can choose the wrong order."], "caution": "Some of these results are doubtful; see the notes after them.", "structure": {"cell": {"a": 7.439, "b": 3.221, "c": 9.156, "beta": 95.12}, "sites": [["Hf", "2m", 0.3099, 0, 0.1527], ["Hf", "2m", 0.3008, 0, 0.5607], ["Co", "2n", 0.423, 0.5, 0.3658], ["In", "2n", 0.0379, 0.5, 0.3351], ["In", "2n", 0.3465, 0.5, 0.856], ["Sn", "1b", 0, 0.5, 0]], "relaxed_in": "r²SCAN", "starting_structure": "a calculated one, made by putting other elements into a structure from the Materials Project or the Crystallography Open Database and relaxing it with the learned potential PET-OMat"}, "values": {"sites": {"Hf1": {"Vzz_1e21_V_per_m2": 18.7, "asymmetry": 0.9, "isotope": "177Hf", "quadrupole_coupling_size_MHz": 1520, "highest_NQR_line_MHz": 297}, "Hf2": {"Vzz_1e21_V_per_m2": -14.7, "asymmetry": 0.8, "isotope": "177Hf", "quadrupole_coupling_size_MHz": 1202, "highest_NQR_line_MHz": 240}, "Co": {"Vzz_1e21_V_per_m2": 6.26, "asymmetry": 0.9, "isotope": "59Co", "quadrupole_coupling_size_MHz": 63.5, "highest_NQR_line_MHz": 12.4}, "In1": {"Vzz_1e21_V_per_m2": -11.1, "asymmetry": 0.42, "Vzz_axis": "at 13° to its shortest bond (to Co)", "isotope": "115In", "quadrupole_coupling_size_MHz": 207, "highest_NQR_line_MHz": 34.0}, "In2": {"Vzz_1e21_V_per_m2": -7.34, "asymmetry": 0.33, "Vzz_axis": "at 13° to its shortest bond (to Co)", "isotope": "115In", "quadrupole_coupling_size_MHz": 137, "highest_NQR_line_MHz": 22.6}, "Sn": {"Vzz_1e21_V_per_m2": -18.7, "asymmetry": 0.69}}}, "ground_state": {"method": "r²SCAN", "program": "dft", "energy_above_hull_meV_per_atom": 15, "magnetic_order": "antiferromagnetic"}, "notes_on_the_results": {"notes": ["By Löwdin's projections, In1's p orbital along the axis of Vzz holds 0.90 electrons, and the two across it 0.71 each on average; In2's p orbital along the axis of Vzz holds 0.85 electrons, and the two across it 0.74 each on average. These counts move charge from anions to cations, so they compare only between sites with like neighbours, and to about 0.03 electron. In our tests an imbalance of under 0.2 electron followed the gradient poorly.", "At Hf1, Hf2, Co and Sn, a coarser mesh of k-points may change the gradient by up to a quarter, or by 0.04 × 10²¹ V/m² where it is small.", "Where the asymmetry is near 1, Vzz's sign and axis say little."]}, "run_times": {"this_property": ["r²SCAN single point with electric field gradients, 2 runs (11 atoms, spin-polarised): 2.8 min (400 k-points) and 4.4 min (840 k-points) on 16 vCPUs (AMD EPYC).", "r²SCAN single point (11 atoms, 400 k-points, spin-polarised): 2.8 min on 16 vCPUs (AMD EPYC).", "Together these used 2.7 vCPU-hours."]}}